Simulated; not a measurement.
{"formula": "Sr2ZnGaN", "space_group": "P2_1/m", "property": "electric field gradients and quadrupole couplings", "method": {"name": "r²SCAN", "program": "dft", "known_error": "In our tests on 74 crystals, none a known magnet or with a U, 83 quadrupole couplings lay typically 10% from the measured ones, but small ones can be far off, and in four salts with nearly degenerate d orbitals Fe's Mössbauer splittings were mostly 1.6 to 3 times too large."}, "notes": ["The gradients are for atoms at rest. Vzz is the tensor's principal value of largest size. A coupling is the size of eQVzz/h, for the isotope's tabulated quadrupole moment Q (Stone, IAEA, INDC(NDS)-0833, 2021). A site's number counts its element's sites in the structure's order.", "The gradients are those of the magnetic state, whose order, uneven filling of the orbitals or slight distortion can give a site a gradient or an asymmetry that the structure's symmetry forbids. Where it makes a site's atoms differ, the largest is given. An NQR line leaves out the hyperfine field of that order, which would split it."], "caution": "Some of these results are doubtful; see the notes after them.", "structure": {"cell": {"a": 7.441, "b": 3.857, "c": 8.884, "beta": 110.6}, "sites": [["Sr", "2e", 0.182, 0.25, 0.3753], ["Sr", "2e", 0.1906, 0.25, 0.971], ["Zn", "2e", 0.5523, 0.25, 0.7432], ["Ga", "2e", 0.6857, 0.25, 0.2911], ["N", "2e", 0.8278, 0.25, 0.8272]], "relaxed_in": "r²SCAN", "starting_structure": "a calculated one from the Alexandria database"}, "values": {"sites": {"Sr1": {"Vzz_1e21_V_per_m2": 4.86, "asymmetry": 0.25, "isotope": "87Sr", "quadrupole_coupling_size_MHz": 35.8, "highest_NQR_line_MHz": 5.95}, "Sr2": {"Vzz_1e21_V_per_m2": 0.98, "asymmetry": 0.77, "isotope": "87Sr", "quadrupole_coupling_size_MHz": 7.25, "highest_NQR_line_MHz": 1.15}, "Zn": {"Vzz_1e21_V_per_m2": -14.4, "asymmetry": 0.51, "isotope": "67Zn", "quadrupole_coupling_size_MHz": 42.4, "highest_NQR_line_MHz": 12.2}, "Ga": {"Vzz_1e21_V_per_m2": -11.3, "asymmetry": 0.19, "Vzz_axis": "along a", "isotope": "69Ga", "quadrupole_coupling_size_MHz": 46.9, "highest_NQR_line_MHz": 23.6}, "N": {"Vzz_1e21_V_per_m2": 1.96, "asymmetry": 0.42, "isotope": "14N", "quadrupole_coupling_size_MHz": 0.967, "highest_NQR_line_MHz": 0.828}}}, "ground_state": {"method": "r²SCAN", "program": "dft", "energy_above_hull_meV_per_atom": 84, "magnetic_order": "antiferromagnetic"}, "notes_on_the_results": {"notes": ["By Löwdin's projections, Ga's p orbital along the axis of Vzz holds 1.07 electrons, and the two across it 0.73 each on average. These counts move charge from anions to cations, so they compare only between sites with like neighbours, and to about 0.03 electron. In our tests such counts followed large changes of a gradient, but not always those of about 10%.", "At Sr1, Sr2, Zn and N, a coarser mesh of k-points may change the gradient by up to a quarter, or by 0.04 × 10²¹ V/m² where it is small.", "The remaining notes are on the crystal's structure and ground state.", "Only some starts reach its moments, and DFT often gives such a metal moments that the real one lacks, so this one's may not be real.", "In its magnetic order, a distortion strains the crystal by up to 0.4% and shifts atoms by up to 0.01 Å, which is averaged out in the structure that is given."]}, "run_times": {"this_property": ["r²SCAN single point with electric field gradients, 2 runs (20 atoms, spin-polarised): 1.9 min (210 k-points) and 3.2 min (448 k-points) on 16 vCPUs (AMD EPYC).", "r²SCAN single point (20 atoms, 240 k-points, spin-polarised): 2.8 min on 16 vCPUs (Intel Xeon).", "Together these used 2.1 vCPU-hours."]}}